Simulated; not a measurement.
{"formula": "Sr3Be2O5", "space_group": "P2_1/c", "property": "elastic stiffness", "method": {"name": "r²SCAN, from the stresses under strains of about 1% with the atoms relaxed, at 0 K", "program": "dft", "known_error": "In our tests of r²SCAN on semiconductors and insulators without moments, the bulk modulus was typically 6% from the measured one (167 crystals), and the shear modulus 4%, mostly too high (57)."}, "notes": ["The constants are the independent ones, in Voigt's notation, with x along a and y in the plane of a and b.", "The first three moduli are a polycrystal's, as Hill's means of Reuss's and Voigt's bounds, and they give the sound speeds and the Debye temperature. The hydrostatic bulk modulus is a single crystal's, in the limit of zero pressure. The minimum conductivity is Cahill's estimate of what vibrations alone would carry in the same solid fully disordered, at high temperature, and isn't the crystal's.", "An elastically stable crystal can still have unstable vibrations.", "The remaining notes are on the crystal's structure and ground state.", "The gap in r²SCAN is typically 20 to 30% too narrow, by our tests."], "caution": "Some of these results are doubtful; see the notes after them.", "values": {"bulk_modulus_GPa": 73.2, "shear_modulus_GPa": 48.9, "young_modulus_GPa": 120, "poisson_ratio": 0.23, "elastically_stable": true, "elastic_constants_GPa": {"C11": 102, "C12": 40.6, "C13": 61.0, "C22": 208, "C23": 56.1, "C33": 148, "C44": 73.8, "C55": 54.0, "C66": 49.8, "C15": 32.6, "C25": 15.4, "C35": 43.3, "C46": 28.0}, "density_g_per_cm3": 4.31, "hydrostatic_bulk_modulus_GPa": 60.5, "bulk_modulus_bounds_GPa": [60.5, 86.0], "shear_modulus_bounds_GPa": [42.2, 55.6], "universal_anisotropy_index": 2.0, "bulk_over_shear_modulus": 1.5, "young_moduli_along_x_y_z_GPa": [70.4, 182, 93.6], "linear_compressibilities_along_x_y_z_per_TPa": [9.0, 2.43, 5.13], "longitudinal_sound_speed_km_per_s": 5.67, "transverse_sound_speed_km_per_s": 3.37, "mean_sound_speed_km_per_s": 3.73, "debye_temperature_K": 462, "minimum_lattice_thermal_conductivity_W_per_m_K": 1.2}, "structure": {"cell": {"a": 3.715, "b": 9.599, "c": 7.902, "beta": 99.15}, "sites": [["Sr", "2a", 0, 0, 0], ["Sr", "4e", 0.4299, 0.1811, 0.6572], ["Be", "4e", 0.131, 0.6066, 0.1447], ["O", "2c", 0, 0, 0.5], ["O", "4e", 0.0087, 0.7396, 0.6217], ["O", "4e", 0.422, 0.5599, 0.2961]], "relaxed_in": "r²SCAN", "starting_structure": "a calculated one from the Open Quantum Materials Database"}, "ground_state": {"method": "r²SCAN", "program": "dft", "energy_above_hull_meV_per_atom": 3, "magnetic_order": "none"}, "notes_on_the_results": {"notes": ["The crystal is so anisotropic that its polycrystal's bulk modulus, and what follows from that, is only a rough guide."]}, "run_times": {"this_property": ["r²SCAN relaxation in a fixed cell for the elastic constants, 9 runs (20 atoms, 72 k-points): from 10 s (2 steps) to 22 s (4 steps) on 16 vCPUs (AMD EPYC), summing to 2.4 min."]}}